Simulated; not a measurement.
{"formula": "NbV4W3", "space_group": "Pmmm", "property": "plasma frequency and Fermi velocity", "method": {"name": "r²SCAN", "program": "The DFT code and BoltzTraP2 26.3.1", "known_error": "In our tests on 28 metals, its plasma frequencies missed the measured ones by 13% in the median and were mostly too high, most of all in the magnets Fe and FeSn, at 1.7 and 2.6 times the measured."}, "notes": ["BoltzTraP2 interpolated the bands from 2004 irreducible k-points. The sums over the Fermi surface are at 300 K, without spin–orbit coupling. The plasma frequency is Drude's, unscreened. All electrons are taken to have one mean free path λ, which isn't calculated. Correlations that make electrons heavier are left out."], "structure": {"cell": {"a": 3.081, "b": 4.36, "c": 8.763}, "sites": [["Nb", "1a", 0, 0, 0], ["V", "1f", 0.5, 0.5, 0], ["V", "1h", 0.5, 0.5, 0.5], ["V", "2s", 0.5, 0, 0.2574], ["W", "1c", 0, 0, 0.5], ["W", "2r", 0, 0.5, 0.2518]], "relaxed_in": "r²SCAN", "starting_structure": "a calculated one from the Alexandria database"}, "values": {"plasma_frequency_eV": 6.54, "rms_fermi_velocity_1e5_m_per_s": 4.74, "resistivity_times_mean_free_path_1e-16_ohm_m2": 6.12, "lowest_plasma_frequency_eV": 5.68, "highest_plasma_frequency_eV": 7.5, "resistivity_times_mean_free_path_along_best_axis_1e-16_ohm_m2": 4.68, "resistivity_times_mean_free_path_along_worst_axis_1e-16_ohm_m2": 7.88}, "ground_state": {"method": "r²SCAN", "program": "dft", "energy_above_hull_meV_per_atom": 51, "magnetic_order": "none"}, "notes_on_the_results": {"notes": ["The plasma frequency is 7.50 eV along a, 6.30 along b and 5.68 along c, with a root mean square of 6.54. On their own k-mesh, these sums have 1.07 states per eV and atom at the Fermi level.", "The resistivity times λ is 4.68 × 10⁻¹⁶ Ω m² along a, 6.67 along b and 7.88 along c, with a harmonic mean of 6.12."]}, "run_times": {"this_property": ["r²SCAN single point with band energies (8 atoms, 378 k-points, bands at 120 k-points): 17 s on 4 vCPUs (AMD EPYC).", "r²SCAN single point with band energies, 7 runs (8 atoms, 378 k-points): from 9 s (bands at 304 k-points) to 22 s (bands at 1,002 k-points) on 16 vCPUs (AMD EPYC), summing to 1.7 min.", "BoltzTraP2, band interpolation and Boltzmann transport, 4 runs (8 atoms, 10 bands): from 10 s (120 irreducible k-points) to 33 s (2,004 irreducible k-points) on 4 vCPUs (AMD EPYC), summing to 67 s.", "Together these used 33 vCPU-minutes."]}}